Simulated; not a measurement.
{"formula": "La3BiO2", "space_group": "I4/mmm", "property": "optical response and colour of a metal", "method": {"name": "r²SCAN", "program": "dft", "known_error": "In our tests on 21 metals, its reflectance near 633 nm missed the measured one by 4 percentage points in the median, but by 19 to 28 in copper, TiN and AuAl₂, and in an earlier test by 38 in VN."}, "notes": ["The spectrum is that of independent particles, without local fields or spin–orbit coupling. The free electrons' damping isn't calculated, but taken as 0.1 eV. The transitions between bands are smeared by 0.1 eV, and their lifetimes, which would smooth peaks and dips, are left out.", "A reflectance is a flat surface's at normal incidence, and the colour is that of its mirror reflection in daylight. They and ε are means over polarisations. The film is free-standing and has that mean ε, and the sunlight is AM1.5G. The sphere is far smaller than the wavelength, and a value for a range is a mean over photon energy. The dip is the lowest clear local minimum from 390 to 750 nm, and its place is only rough.", "r²SCAN misplaces the f levels of La, so the transitions from or to them are unreliable.", "The lowest plasmon is taken as the first energy at which ε₁ rises through zero with an ε₂ under 2, or under 5 if that zero is sharp. The strongest peak of energy loss can lie far higher. Over 8 eV ε₁ often grazes zero, so the plasmon can be many eV wide, and another zero could have counted. Its energy hasn't been tested against measurement."], "structure": {"cell": {"a": 4.835, "c": 12.297}, "sites": [["La", "2a", 0, 0, 0], ["La", "4d", 0, 0.5, 0.25], ["Bi", "2b", 0, 0, 0.5], ["O", "4e", 0, 0, 0.1983]], "relaxed_in": "r²SCAN", "starting_structure": "a calculated one from the Alexandria database"}, "values": {"unscreened_plasma_energy_of_free_electrons_eV": 3.51, "least_unscreened_plasma_energy_over_polarisations_eV": 2.42, "polarisation_of_plasmon_and_onset": "across c", "lowest_plasmon_eV": 13.03, "interband_onset_eV": null, "reflectance_percent": {"450 nm": 38, "550 nm": 27, "633 nm": 18, "650 nm": 17}, "permittivity_at_633_nm": {"ε1": 4.9, "ε2": 2.9}, "dip_in_reflectance": {"wavelength_nm": 680, "reflectance_percent": 15}, "interband_ε2": {"0.5 eV": 21, "0.75 eV": 22, "1 eV": 13, "1.25 eV": 7.4, "1.5 eV": 4.5, "2 eV": 2.8, "3 eV": 14, "5 eV": 4.2}, "colour_CIELAB": {"L*": 59, "a*": -4, "b*": -16, "C*": 16}, "sunlight_absorbed_by_an_opaque_piece_percent": 58, "daylight_through_a_10_nm_film_percent": 59, "width_of_hyperbolic_range_eV": 0.0, "absorption_of_a_small_sphere_in_water_um2_per_um3": {"400 to 700 nm": 9.5, "700 to 1350 nm": 17}, "mean_interband_ε2_from_800_to_2500_nm": 13}, "ground_state": {"method": "r²SCAN", "program": "dft", "energy_above_hull_meV_per_atom": 96, "magnetic_order": "none"}, "notes_on_the_results": {"notes": ["The free electrons' plasma energy is 3.51 eV (3.9 across c and 2.4 along c). The plasmon is given for light polarised across c, where the crystal conducts best. That polarisation's ε₁ first rises through zero at 1.68 eV, but with an ε₂ of 3.3 that is too damped to count as a plasmon. With such a loss a zero counts only if its width is under a fifth of its energy, and this one's width is 0.39 eV. The lowest zero that is sharp, or has little loss, is the plasmon at 13.03 eV.", "Up to 8 eV, the mean ε₂ of the transitions between bands has local peaks of 16 at 3.2 eV and 5.5 at 5.6 eV. For light polarised across c, the ε₂ of the transitions between bands is already over 1 at 0.3 eV, the lowest energy that is looked at, so no onset is given. A clear window, in which it stays under 1 just above the plasmon, is looked for only where the plasmon lies under 5 eV.", "Between 0.5 and 5 eV, a small sphere of it in water absorbs with its most prominent peak at 4.60 eV, where its cross-section for each volume is 92 μm² per μm³ and ε is −2.6 + 3.4i for the polarisation that absorbs most. The sphere's plasmon needs ε₁ near −3.5 and a small ε₂.", "From 5.69 eV to 6.16 eV, ε₁ is negative for one polarisation and positive for another, and that is the widest of several such stretches. But to count as hyperbolic it has to be larger in size than ε₂ in both, and no such range is 0.05 eV wide. Within that stretch it comes nearest at 6.04 eV, where ε is −0.34 + 4.8i across c and 1.3 + 4.0i along c."]}, "run_times": {"this_property": ["r²SCAN single point with independent-particle optics (6 atoms, 400 k-points, 77 empty bands): 11 min on 4 vCPUs (AMD EPYC)."]}}